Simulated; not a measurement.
{"formula": "InCrSbO6", "space_group": "P4_2nm", "property": "effective masses", "method": {"name": "r²SCAN+U without spin–orbit coupling or phonons, as the bare bands' conductivity masses, averaged over each edge's carriers at 300 K", "program": "The DFT code and BoltzTraP2 26.3.1"}, "notes": ["A carrier's mass is the harmonic mean over directions.", "The distance to the next band is the least at one k-point, among the states within 0.1 eV of the edge.", "A density-of-states mass is that of one band with both spins which would hold as many carriers.", "The moments are held in their order, which a real crystal may have lost at 300 K. Another order, even of nearly the same energy, can halve or double a heavy mass.", "These masses can depend strongly on the U, and with the same U two codes differed by a quarter in one of our tests. Real carriers in such a crystal may hop as small polarons, which are left out.", "The remaining notes are on the crystal's structure and ground state.", "r²SCAN+U can choose the wrong magnetic order, or give one to a crystal that really has none."], "caution": "Some of these results are doubtful; see the notes after them.", "structure": {"cell": {"a": 4.653, "c": 9.362}, "sites": [["In", "2a", 0, 0, 0], ["Cr", "2a", 0, 0, 0.3316], ["Sb", "2a", 0, 0, 0.6652], ["O", "4c", 0.1813, 0.1813, 0.4949], ["O", "4c", 0.2006, 0.2006, 0.179], ["O", "4c", 0.2103, 0.2103, 0.8221]], "relaxed_in": "r²SCAN+U (U = 1 eV on Cr)", "starting_structure": "a calculated one from the Alexandria database"}, "values": {"electron_mass_mₑ": 7.6, "electron_masses_by_direction_mₑ": {"in the ab plane": 5.9, "along c": 18}, "electron_density_of_states_mass_mₑ": 6.3, "effective_density_of_conduction_states_at_300_K_per_cm3": 4e+20, "conduction_bottom_at": "Γ", "distance_to_the_next_conduction_band_of_its_spin_eV": 0.0, "distance_to_the_conduction_bottom_of_the_other_spin_eV": 1.88, "hole_mass_mₑ": 3.2, "hole_masses_by_direction_mₑ": {"in the ab plane": 2.7, "along c": 5.2}, "hole_density_of_states_mass_mₑ": 2.8, "effective_density_of_valence_states_at_300_K_per_cm3": 1.2e+20, "valence_top_at": "Z", "distance_to_the_next_valence_band_of_its_spin_eV": 0.0, "distance_to_the_valence_top_of_the_other_spin_eV": 0.25}, "ground_state": {"method": "r²SCAN+U", "program": "dft", "energy_above_hull_meV_per_atom": 69, "magnetic_order": "ferromagnetic"}, "notes_on_the_results": {"notes": ["Two bands of one spin meet at the valence top.", "HSE06 puts the valence top at Γ, so the holes' masses may differ from these.", "The gap of these bands, 0.59 eV, is well under HSE06's, 2.11, but HSE06 can overstate the gaps of such compounds, so either may be the nearer.", "The real crystal may be a metal, without these band edges.", "The remaining notes are on the crystal's structure and ground state.", "In our tests on oxides of tetravalent or pentavalent Cr, so narrow a gap in r²SCAN with a U was typically a quarter of HSE06's. So it may be several times too narrow, though the only one that we could set against measurement was too wide."], "on_the_method": {"known_error": "We have no test on magnets or on bands as narrow as its electrons' and holes', whose masses depend strongly on the functional and the U, and whose real carriers often hop as small polarons."}}, "run_times": {"this_property": ["r²SCAN+U single point with band energies, 5 runs (18 atoms, 200 k-points, spin-polarised): from 21 s (bands at 40 k-points) to 62 s (bands at 320 k-points) on 16 vCPUs (AMD EPYC), summing to 3.5 min.", "BoltzTraP2, band interpolation and Boltzmann transport (18 atoms, 8 bands, 240 irreducible k-points): 7 s on 4 vCPUs (AMD EPYC).", "Together these used 56 vCPU-minutes."]}}